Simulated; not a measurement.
{"formula": "TiGe", "space_group": "Cmcm", "property": "electron–phonon coupling and superconductivity", "method": {"name": "Harmonic phonons and their coupling to the electrons by linear response in r²SCAN, without spin–orbit coupling, and then the isotropic Eliashberg equations, with an assumed μ* of 0.13, the conventional value (arXiv:cond-mat/9604124), which we take at the phonons' root mean square energy", "program": "dft", "known_error": "In our tests on 39 superconductors it gave 0.3 to 5.5 times the measured transition temperature, and typically 1.3 times, on 20 its λ was typically 1.5 times the value inferred from experiment, and a few metals that hardly superconduct, or don't, got transitions of up to 12 K."}, "notes": ["The mesh of phonons stands for a supercell 11 Å wide. The electrons' smearing of 0.4 eV, with which the phonons were calculated, can hide a weak charge-density wave. For the sums over the Fermi surface, the phonons and their coupling were interpolated onto a much denser mesh.", "A transition temperature of zero means that none was found down to 0.1 K."], "structure": {"cell": {"a": 3.62, "b": 9.571, "c": 3.688}, "sites": [["Ti", "4c", 0, 0.1385, 0.25], ["Ge", "4c", 0, 0.406, 0.25]], "relaxed_in": "r²SCAN", "starting_structure": "a calculated one from the Open Quantum Materials Database"}, "values": {"electron_phonon_coupling_lambda": 0.31, "lambda_by_the_element_that_moves": {"Ti": 0.15, "Ge": 0.16}, "three_lowest_branches_share_of_lambda_percent": 37, "most_strongly_coupled_share_of_the_zone_that_gives_half_of_lambda_percent": 21, "superconducting_temperature_K": 0.0, "superconducting_temperature_at_other_mu_star_K": {"0.10": 0.11, "0.16": 0}, "superconducting_temperature_anisotropic_K": 0.0, "sommerfeld_coefficient_with_phonon_enhancement_mJ_per_K2_per_mol_of_formula_units": 2.9, "states_of_both_spins_at_fermi_level_per_eV_per_atom": 0.46, "plasma_energy_eV": 2.8, "root_mean_square_fermi_speed_1e6_m_per_s": 0.33, "coupling_weighted_logarithmic_mean_phonon_energy_meV": 20, "coupling_weighted_root_mean_square_phonon_energy_meV": 24, "lambda_times_mean_square_phonon_energy_meV2": 180, "phonon_energy_below_which_half_of_lambda_lies_meV": 20, "highest_phonon_energy_meV": 38}, "ground_state": {"method": "r²SCAN", "program": "dft", "energy_above_hull_meV_per_atom": 39, "magnetic_order": "none"}, "notes_on_the_results": {"notes": ["With an eighth of the points on the mesh for the Fermi surface, λ comes out 7% lower. That is usually mostly the coarser mesh's own error, and no error bar. The full mesh's density of states is within 3% of the converged one. The phonons' own mesh wasn't refined. At q = (0, 0, 0.5), q = (0, 1, 0.5) and q = (0.5, 0.5, 0.5) in the reciprocal axes of the cell that is given, where a distortion would double the primitive cell, the phonons are merely interpolated, so an instability there could be missed."]}, "run_times": {"this_property": ["r²SCAN single point (4 atoms, 144 k-points): 2 s on 4 vCPUs (Intel Xeon 6975P-C).", "r²SCAN relaxation, 2 runs (4 atoms, 2 steps): 6 s (560 k-points) and 15 s (3,234 k-points) on 4 vCPUs.", "r²SCAN DFPT electron–phonon coupling with its ground state, Boltzmann resistivity and Eliashberg equations (4 atoms, 972 k-points, 36-point q-mesh, 18,432-point fine k- and q-mesh): 42 min on 60 vCPUs (Intel Xeon).", "Together these used 42 vCPU-hours."]}}